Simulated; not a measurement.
{"formula": "NaTlBe2F6", "space_group": "C2/c", "property": "orbital make-up of the electronic states", "method": {"name": "r²SCAN, with Löwdin's projections of the states", "program": "our DFT code", "known_error": "In our tests on 61 crystals, our DFT code and VASP agreed within 0.05 eV on a centre and 1 point on a share nine times in ten, but another choice of orbitals often changes a share by 10 to 60% of itself, and typically moves a centre by 0.1 eV, or by 0.3 for an early metal's d and 0.7 for a metal's p."}, "notes": ["Our DFT code projects the states on free atoms' orbitals, made orthogonal by Löwdin's method, and our own script averages over energy, so counts and shares are approximate.", "A shell's centre is the mean energy of the middle 80% of its filled states, over all its element's atoms, and its marks are the means around their 10% and 90% points. Its count includes its share of the bonds, so a formally empty shell has one too.", "What a shell has below the lowest energy that is counted, as in the 2s bands of N, O and F, is left out, so its count can be short.", "Energies are from the valence-band top, and states are counted down to −12 eV, or −17 for Tl 6s. A shell may have gaps between its marks, so its centre is a mean and needn't be a level. Weight in a distant band can pull a mark far out, and the centre too.", "The shares of the highest filled and the lowest empty state are means over any states that are degenerate with them. Those within 0.3 eV can differ, since a flatter band nearby can outweigh that state.", "The rest of the states lies in shells that aren't named, such as most elements' outer s, or in no orbital, as between the atoms. Most metals' empty p shells aren't projected on, so their neighbours' counts and shares take in part of that weight.", "These states are calculated without spin–orbit coupling, which would split Tl 6p.", "The remaining notes are on the crystal's structure and ground state.", "Without spin–orbit coupling, the gap in r²SCAN of a halide of Tl or Pb is typically about 10% too narrow.", "With spin–orbit coupling a gap in r²SCAN is usually too narrow, so it needn't be nearer the real one than the gap without."], "values": {"filled_shells": {"Tl 6s": {"electrons_per_atom": 1.8, "centre_eV": -1.39, "lower_mark_eV": -4.5, "upper_mark_eV": -0.1}, "Tl 6p": {"electrons_per_atom": 0.3, "centre_eV": -3.14, "lower_mark_eV": -4.6, "upper_mark_eV": -2.0}, "F 2p": {"electrons_per_atom": 5.6, "centre_eV": -3.07, "lower_mark_eV": -5.2, "upper_mark_eV": -1.8}}, "shares_within_0.3_eV_of_the_valence_band_top_percent": {"Tl 6s": 58, "F 2p": 39, "the rest": 3}, "shares_within_0.3_eV_of_the_conduction_band_bottom_percent": {"Tl 6p": 79, "F 2p": 4, "the rest": 17}, "shares_of_the_highest_filled_state_percent": {"Tl 6s": 57, "F 2p": 41, "the rest": 2}, "shares_of_the_lowest_empty_state_percent": {"Tl 6p": 83, "F 2p": 2, "the rest": 15}}, "structure": {"cell": {"a": 10.044, "b": 10.127, "c": 5.178, "beta": 99.46}, "sites": [["Na", "4e", 0, 0.1053, 0.25], ["Tl", "4e", 0, 0.6942, 0.25], ["Be", "8f", 0.2213, 0.419, 0.2981], ["F", "8f", 0.1256, 0.0744, 0.6524], ["F", "8f", 0.154, 0.2854, 0.2551], ["F", "8f", 0.1694, 0.4928, 0.5388]], "relaxed_in": "r²SCAN", "starting_structure": "a calculated one from the Alexandria database"}, "ground_state": {"method": "r²SCAN", "program": "our DFT code", "energy_above_hull_meV_per_atom": 17, "magnetic_order": "none"}, "run_times": {"this_property": ["Our DFT code, r²SCAN single point with density of states (20 atoms, 80 k-points, 704-point k-mesh for the density of states): 35 s on 16 vCPUs (Intel Xeon)."]}}